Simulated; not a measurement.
{"formula": "Sn2O(SO4)", "space_group": "P-42_1c", "property": "point defect", "of": {"defect": "N on O's site", "site": ["O", "8e", 0.1653, 0.1871, 0.65]}, "method": {"name": "HSE06 supercell at one k-point, with the atoms held where r²SCAN left them after a search in PBEsol, and corrected for its size", "program": "VASP 6.6.1, with our DFT code for the band gap and the permittivities, and pydefect 0.10.1 for the correction"}, "notes": ["Charges from +1 to −1 were calculated, in a supercell of 128 atoms whose images lie 14.2 Å apart. There, at one mean-value k-point, away from Γ, VASP relaxed eleven defect structures with PBEsol, and then, with r²SCAN, the best at each charge that the defect held. A relaxation stops, often at its first step in the second functional, once it is predicted to gain under 4 meV more in the first or 8 meV in the second, and that gain is counted. One that runs out of steps may have up to 50 meV left. The size correction (after Kumagai and Oba) uses a static permittivity of 15.7 to 17.3 by axis. Of three sites it is on the one that is lowest at a charge of −1, by 0.15 and 0.24 eV in PBEsol. Its other charges were started only there, and on another site its levels may differ. Of the five sites that O has, only three were calculated.", "Only the nearest neighbours are listed, so longer bonds may be left out.", "The remaining notes are on the crystal's structure and ground state.", "The gap in r²SCAN is typically 20 to 30% too narrow, by our tests."], "caution": "Some of these results are doubtful; see the notes after them.", "structure": {"cell": {"a": 10.979, "c": 8.974}, "sites": [["Sn", "8e", 0.005, 0.1618, 0.1337], ["Sn", "8e", 0.0154, 0.2896, 0.757], ["S", "8e", 0.2072, 0.7925, 0.5078], ["O", "8e", 0.0169, 0.1266, 0.8881], ["O", "8e", 0.102, 0.8322, 0.5989], ["O", "8e", 0.1521, 0.321, 0.438], ["O", "8e", 0.1583, 0.7151, 0.0055], ["O", "8e", 0.1653, 0.1871, 0.65]], "relaxed_in": "r²SCAN", "starting_structure": "a calculated one from the Materials Project"}, "values": {"host_band_gap_eV": 4.59, "stable_charges": [1, -1], "transition_levels": [{"charges": "+1/-1", "above_valence_band_eV": 1.16, "below_conduction_band_eV": 3.43}]}, "ground_state": {"method": "r²SCAN", "program": "our DFT code", "energy_above_hull_meV_per_atom": 164, "magnetic_order": "none"}, "notes_on_the_results": {"notes": ["VASP then ran HSE06 on three of the defect's structures and on the perfect cell, with the atoms held. Those are the states that were stable in r²SCAN or might become so, and the hybrid hasn't tested any other charge. The valence-band top is the perfect cell's highest level, moved by r²SCAN's step from its k-point to the true top, and the gap of 4.6 eV is HSE06's by our DFT code. These values leave out spin–orbit coupling, which narrows the ground state's gap by 0.02 eV.", "As the Fermi level rises through the gap, the defect's charge goes from +1 to −1. (+1/−1) lies 1.16 eV above the valence-band top and 3.43 eV below the conduction-band bottom. It takes more than one electron at once (negative U), and there the charge 0 lies 0.13 eV higher.", "Counting from the valence-band top, the study from r²SCAN's energies, in the same gap, has (+1/−1) at 1.13 eV.", "At a charge of −1, it has 1 S at 1.53 Å and 1 Sn at 2.16 Å, where O had 1 S at 1.51 Å and 1 Sn at 2.21 Å. At a charge of +1, it has 1 S at 1.59 Å and 2 Sn at 2.06 to 2.21 Å, where O had 1 S at 1.51 Å and 1 Sn at 2.21 Å, and lies 0.5 Å off the site.", "HSE06 often makes so wide a gap too narrow, by a few tenths of an eV or, in the widest, by over 2 eV, so levels may lie further from one edge or both than is given, and one just inside the true gap may be missed.", "The remaining notes are on the crystal's structure and ground state.", "Learned potentials relaxed some other structures of this formula and put them higher, and DFT didn't calculate them, so one may still be lower."], "on_the_method": {"known_error": "Only two deep acceptors' levels were checked, which were 0.06 and 0.13 eV deeper than measured."}}, "run_times": {"this_property": ["Our DFT code, r²SCAN single point, 2 runs (64 atoms): 30 s (3×3×3 k-mesh) and 2.2 min (54 k-points) on 4 vCPUs (Intel Xeon).", "Our DFT code, HSE06 single point (64 atoms, 4 k-points): 5.3 min on 32 vCPUs (Intel Xeon).", "Our DFT code, r²SCAN single point with band energies (64 atoms, 16 k-points, bands at 4 k-points): 25 s on 16 vCPUs (Intel Xeon).", "Our DFT code, r²SCAN DFPT Γ-point phonons, permittivity and Born charges with their ground state (64 atoms, 3×3×3 k-mesh, further k-points of its own for the field's response): 9.2 min on 16 vCPUs (AMD EPYC).", "pydefect, finite-size charge corrections, 12 runs: 2 to 3 s each on 4 vCPUs, summing to 27 s.", "Its runs, timed or not, include those on the perfect crystal, and the semilocal search for the defect's structures."]}}